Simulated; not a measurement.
{"formula": "CaTi2SnO6", "space_group": "Amm2", "property": "Seebeck coefficient against doping and temperature", "of": {"carriers": "electrons"}, "method": {"name": "Boltzmann equation at a constant relaxation time, on HSE06's bands with spin–orbit coupling, as our own script fitted them to its levels and r²SCAN's", "program": "The DFT code and BoltzTraP2 26.3.1", "known_error": "In our only tests with gaps over 1 eV in r²SCAN, on three oxides and TiCoSb, whose gaps reach 2.2 eV, it fell short of all 14 measured coefficients, typically by a third."}, "notes": ["BoltzTraP2 interpolated the bands from 223 k-points that symmetry leaves distinct, and misses further points near the edges by about 1 meV.", "Each mass is that of one parabolic band with as many electrons and the same conductivity or Seebeck coefficient.", "While one sign of carrier conducts, the coefficient depends on how the relaxation time changes with energy, and not on its length. The second set of values has scattering in proportion to the density of states, which in doped crystals missed measurements by more, nearly always falling short, and sometimes had the wrong sign.", "The highest power factor is sought among the dopings of 10¹⁷ to 10²¹ per cm³ that give the coefficient the carriers' own sign, and leave the Fermi level within 0.5 eV of the gap.", "Doping only moves the Fermi level in the static crystal's bands, which is crude at 10²¹ per cm³. Phonon drag and polarons are left out, and whether the crystal can be so doped or so heated isn't calculated.", "The remaining notes are on the crystal's structure and ground state.", "The gap in r²SCAN is typically 20 to 30% too narrow, by our tests."], "caution": "Some of these results are doubtful; see the notes after them.", "values": {"net_doping_per_cm3": [1e+18, 1e+19, 1e+20, 1e+21], "seebeck_coefficient_microvolt_per_K": {"300 K": [-611, -414, -222, -58], "600 K": [-684, -486, -288, -99], "900 K": [-719, -521, -322, -127]}, "seebeck_coefficient_with_scattering_by_density_of_states_microvolt_per_K": {"300 K": [-557, -361, -178, -42], "600 K": [-648, -450, -255, -73], "900 K": [-688, -489, -292, -98]}, "seebeck_coefficient_by_axis_microvolt_per_K": {"a": {"300 K": [-614, -417, -225, -61], "600 K": [-690, -492, -295, -110], "900 K": [-731, -532, -335, -143]}, "b": {"300 K": [-610, -412, -220, -54], "600 K": [-678, -480, -282, -87], "900 K": [-705, -507, -308, -105]}, "c": {"300 K": [-560, -362, -168, -34], "600 K": [-638, -440, -244, -85], "900 K": [-696, -498, -302, -135]}}, "conductivity_over_relaxation_time_1e18_per_ohm_m_s": {"300 K": [0.019, 0.19, 1.9, 17], "600 K": [0.017, 0.17, 1.7, 15], "900 K": [0.015, 0.15, 1.5, 13]}, "conductivity_over_relaxation_time_by_axis_1e18_per_ohm_m_s": {"a": {"300 K": [0.029, 0.29, 2.9, 26], "600 K": [0.027, 0.27, 2.7, 24], "900 K": [0.024, 0.24, 2.4, 22]}, "b": {"300 K": [0.028, 0.28, 2.7, 23], "600 K": [0.024, 0.24, 2.4, 20], "900 K": [0.02, 0.2, 2.0, 16]}, "c": {"300 K": [0.0012, 0.011, 0.1, 0.41], "600 K": [0.00069, 0.0068, 0.063, 0.38], "900 K": [0.0005, 0.005, 0.048, 0.35]}}, "fermi_level_above_the_conduction_band_bottom_eV": {"300 K": [-0.12, -0.06, 0.01, 0.14], "600 K": [-0.29, -0.17, -0.05, 0.12], "900 K": [-0.49, -0.31, -0.13, 0.1]}, "conductivity_mass_in_electron_masses": {"300 K": [1.5, 1.5, 1.5, 1.7], "600 K": [1.6, 1.6, 1.7, 1.9], "900 K": [1.9, 1.9, 1.9, 2.2]}, "seebeck_mass_in_electron_masses": {"300 K": [2.5, 2.5, 2.5, 2.0], "600 K": [2.2, 2.2, 2.2, 1.8], "900 K": [1.9, 1.9, 1.9, 1.6]}, "highest_power_factor_over_relaxation_time_1e10_W_per_m_K2_s": {"300 K": 11, "600 K": 19, "900 K": 24}, "doping_at_that_power_factor_per_cm3": {"300 K": 2e+20, "600 K": 4e+20, "900 K": 5e+20}, "seebeck_coefficient_at_that_power_factor_microvolt_per_K": {"300 K": -154, "600 K": -176, "900 K": -185}, "gap_of_these_bands_eV": 2.87}, "structure": {"cell": {"a": 3.711, "b": 7.502, "c": 9.218}, "sites": [["Ca", "2a", 0, 0, 0], ["Ti", "4e", 0.5, 0.2485, 0.281], ["Sn", "2a", 0, 0, 0.4975], ["O", "2b", 0.5, 0, 0.366], ["O", "2b", 0.5, 0, 0.8191], ["O", "4d", 0, 0.2383, 0.3482], ["O", "4e", 0.5, 0.1964, 0.0974]], "relaxed_in": "r²SCAN", "starting_structure": "a calculated one, made by putting other elements into a structure from the Materials Project or the Crystallography Open Database and relaxing it with the learned potential PET-OMat"}, "ground_state": {"method": "r²SCAN", "program": "dft", "energy_above_hull_meV_per_atom": 39, "magnetic_order": "none"}, "notes_on_the_results": {"notes": ["The bands are r²SCAN's, corrected by a fit to HSE06's own levels at 44 k-points. Near the edges the fit misses a point that is left out of it by about 1 meV, on average.", "The bands have a gap of 2.87 eV, against a gap of 1.95 eV in r²SCAN with spin–orbit coupling.", "Within 0.3 eV of their bottom, the conduction bands have minima at the zone-boundary point k = (0, 0, 1) (one valley). Here k is in the reciprocal axes of the conventional cell. Valleys with a barrier of under 15 meV between them count as one.", "The values without an axis are for grains of all orientations side by side. It can conduct under 5% as well along c as it does at best, so the coefficient there is of little use."]}, "run_times": {"this_property": ["r²SCAN+SOC single point with band energies, 3 runs (10 atoms, 72 k-points): from 15 s (bands at 53 k-points) to 40 s (bands at 133 k-points) on 16 vCPUs, summing to 74 s.", "r²SCAN+SOC single point with band energies, 3 runs (10 atoms, 72 k-points): from 14 s (bands at 6 k-points) to 19 s (bands at 12 k-points) on 4 vCPUs (AMD EPYC), summing to 50 s.", "Gaussian-process model of a hybrid's correction to the bands, 3 runs: 2 s each on 4 vCPUs (AMD EPYC), summing to 6 s.", "HSE06+SOC single point with band energies, 2 runs (10 atoms, 45 k-points, light settings): 54 s (bands at 14 k-points) and 77 s (bands at 18 k-points) on 16 vCPUs (AMD EPYC).", "BoltzTraP2, band interpolation and Boltzmann transport (10 atoms, 10 bands, 223 irreducible k-points): 8 s on 4 vCPUs (AMD EPYC).", "BoltzTraP2, band interpolation and search for valleys (10 atoms, 10 bands, 223 irreducible k-points): 3 s on 4 vCPUs (AMD EPYC).", "Together these used 59 vCPU-minutes."]}}